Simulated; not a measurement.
{"formula": "MgPd2Te", "space_group": "P4/mmm", "property": "electric field gradients and quadrupole couplings", "method": {"name": "r²SCAN", "program": "our DFT code", "known_error": "In our tests on 74 crystals, 83 quadrupole couplings of various elements lay typically 10% from the measured ones, and within 25% four times in five, though small ones can be far off."}, "notes": ["The gradients are for atoms at rest. Vzz is the tensor's principal value of largest size. A coupling is the size of eQVzz/h, for the isotope's tabulated quadrupole moment Q (Stone, IAEA, INDC(NDS)-0833, 2021).", "Spin–orbit coupling is left out, which can move the gradients at and beside Te. In our tests it moved some heavy elements' by next to nothing, and Bi's in Bi₂Se₃ by over half.", "The gradient at Pd is what is left of large parts that cancel. In our repeats of gradients over 0.3 × 10²¹ V/m² that passed our other checks, our DFT code's and VASP's sizes differed by over a quarter at 3 of 36 sites of Pd and 12 of 55 of Pt."], "caution": "Some of these results are doubtful; see the notes after them.", "structure": {"cell": {"a": 4.278, "c": 3.852}, "sites": [["Mg", "1a", 0, 0, 0], ["Pd", "2e", 0, 0.5, 0.5], ["Te", "1c", 0.5, 0.5, 0]], "relaxed_in": "r²SCAN", "starting_structure": "a calculated one from the Alexandria database"}, "values": {"sites": {"Mg": {"Vzz_1e21_V_per_m2": -1.58, "asymmetry": 0.0, "Vzz_axis": "along c", "isotope": "25Mg", "quadrupole_coupling_size_MHz": 7.6, "highest_NQR_line_MHz": 2.28}, "Pd": {"Vzz_1e21_V_per_m2": 3.88, "asymmetry": 0.0, "isotope": "105Pd", "quadrupole_coupling_size_MHz": 61.9, "highest_NQR_line_MHz": 18.6}, "Te": {"Vzz_1e21_V_per_m2": 5.91, "asymmetry": 0.0}}}, "ground_state": {"method": "r²SCAN", "program": "our DFT code", "energy_above_hull_meV_per_atom": 148, "magnetic_order": "none"}, "notes_on_the_results": {"notes": ["At Pd and Te, a coarser mesh of k-points may change the gradient by up to a quarter, or by 0.04 × 10²¹ V/m² where it is small."]}, "run_times": {"this_property": ["Our DFT code, r²SCAN single point with electric field gradients (4 atoms, 13,520 k-points): 11 s on 16 vCPUs (AMD EPYC).", "Our DFT code, r²SCAN single point with electric field gradients (4 atoms, 5,488 k-points): 35 s on 4 vCPUs (Intel Xeon).", "Together these used 5.3 vCPU-minutes."]}}